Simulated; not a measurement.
{"formula": "Zr3SiO", "space_group": "Cmcm", "property": "optical response and colour of a metal", "method": {"name": "r²SCAN", "program": "dft", "known_error": "In our tests on 21 metals, its reflectance near 633 nm missed the measured one by 4 percentage points in the median, but by 19 to 28 in copper, TiN and AuAl₂, and in an earlier test by 38 in VN."}, "notes": ["The spectrum is that of independent particles, without local fields or spin–orbit coupling. The free electrons' damping isn't calculated, but taken as 0.1 eV. The transitions between bands are smeared by 0.1 eV, and their lifetimes, which would smooth peaks and dips, are left out.", "A reflectance is a flat surface's at normal incidence, and the colour is that of its mirror reflection in daylight. They and ε are means over polarisations. The film is free-standing and has that mean ε, and the sunlight is AM1.5G. The sphere is far smaller than the wavelength, and a value for a range is a mean over photon energy.", "The lowest plasmon is taken as the first energy at which ε₁ rises through zero with an ε₂ under 2, or under 5 if that zero is sharp. The strongest peak of energy loss can lie far higher. Over 8 eV ε₁ often grazes zero, so the plasmon can be many eV wide, and another zero could have counted. Its energy hasn't been tested against measurement."], "structure": {"cell": {"a": 3.508, "b": 11.071, "c": 8.498}, "sites": [["Zr", "4c", 0, 0.0593, 0.25], ["Zr", "8f", 0, 0.3618, 0.055], ["Si", "4c", 0, 0.7441, 0.25], ["O", "4a", 0, 0, 0]], "relaxed_in": "r²SCAN", "starting_structure": "a calculated one from the Open Quantum Materials Database"}, "values": {"unscreened_plasma_energy_of_free_electrons_eV": 3.03, "least_unscreened_plasma_energy_over_polarisations_eV": 1.94, "polarisation_of_plasmon_and_onset": "along c", "lowest_plasmon_eV": 16.96, "interband_onset_eV": null, "reflectance_percent": {"450 nm": 45, "550 nm": 52, "633 nm": 51, "650 nm": 51}, "permittivity_at_633_nm": {"ε1": 3.3, "ε2": 20}, "interband_ε2": {"0.5 eV": 51, "0.75 eV": 46, "1 eV": 35, "1.25 eV": 28, "1.5 eV": 22, "2 eV": 20, "3 eV": 13, "5 eV": 8.1}, "colour_CIELAB": {"L*": 77, "a*": -2, "b*": 6, "C*": 7}, "sunlight_absorbed_by_an_opaque_piece_percent": 45, "daylight_through_a_10_nm_film_percent": 25, "width_of_hyperbolic_range_eV": 0.0, "absorption_of_a_small_sphere_in_water_um2_per_um3": {"400 to 700 nm": 16, "700 to 1350 nm": 5.5}, "mean_interband_ε2_from_800_to_2500_nm": 36}, "ground_state": {"method": "r²SCAN", "program": "dft", "energy_above_hull_meV_per_atom": 18, "magnetic_order": "none"}, "notes_on_the_results": {"notes": ["The free electrons' plasma energy is 3.03 eV (3.2 along a, 1.9 along b and 3.7 along c). The plasmon is given for light polarised along c, where the crystal conducts best. That polarisation's ε₁ first rises through zero at 1.82 eV, but with an ε₂ of 15 that is too damped to count as a plasmon. The lowest zero that is sharp, or has little loss, is the plasmon at 16.96 eV.", "For light polarised along c, the ε₂ of the transitions between bands is already over 1 at 0.3 eV, the lowest energy that is looked at, so no onset is given. A clear window, in which it stays under 1 just above the plasmon, is looked for only where the plasmon lies under 5 eV.", "At 633 nm, depending on the polarisation, it reflects 52% along a, 52% along b and 49% along c, a contrast of 3 points.", "The absorption of a small sphere of it in water has no strong, clear peak between 0.5 and 5 eV, but rises to 55 μm² per μm³ by 5 eV. The sphere's plasmon needs ε₁ near −3.5 and a small ε₂.", "From 0.3 eV, the lowest energy that is looked at, to 1.81 eV, ε₁ is negative for one polarisation and positive for another, and that is the widest of several such stretches. But to count as hyperbolic it has to be larger in size than ε₂ in both, and no such range is 0.05 eV wide. Within that stretch it comes nearest at 0.37 eV, where ε is −36 + 64i along a, 29 + 54i along b and −51 + 102i along c."]}, "run_times": {"this_property": ["r²SCAN single point with independent-particle optics (10 atoms, 384 k-points, 80 empty bands): 27 min on 4 vCPUs (AMD EPYC)."]}}